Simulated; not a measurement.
{"formula": "BaZn2Si2O7", "space_group": "Cmcm", "property": "point defect", "of": {"defect": "Li on Zn's site"}, "method": {"name": "r²SCAN supercell at one k-point, searched from several starting structures in PBEsol, corrected for its size, and set against HSE06's band edges", "program": "VASP 6.6.1, with our DFT code for the band edges and the permittivity, and pydefect 0.10.1 for the correction", "known_error": "Twenty-four acceptors' levels were 0.26 eV from measured ones on average, and mostly too deep, and localised holes were up to 0.8 eV too deep; formation energies were 0.5 eV off for Schottky and Frenkel pairs, nearly all in halides, and a like calculation of neutral oxygen vacancies was 0.8 eV off."}, "notes": ["Charges from +1 to −1 were calculated, in a supercell of 72 atoms whose images lie 10.1 Å apart. There, at one mean-value k-point, away from Γ, VASP relaxed seven defect structures with PBEsol, and then, with r²SCAN, the best at each charge that the defect held. A relaxation stops, often at its first step in the second functional, once it is predicted to gain under 4 meV more in the first or 8 meV in the second, and that gain is counted. One that runs out of steps may have up to 50 meV left. The size correction (after Kumagai and Oba) uses a static permittivity of 8.1 to 10.4 by axis.", "The remaining notes are on the crystal's structure and ground state.", "The gap in r²SCAN is typically 20 to 30% too narrow, by our tests."], "caution": "Some of these results are doubtful; see the notes after them.", "structure": {"cell": {"a": 12.96, "b": 7.838, "c": 6.625}, "sites": [["Ba", "4c", 0, 0.2335, 0.25], ["Zn", "8e", 0.2747, 0, 0], ["Si", "8g", 0.1187, 0.7962, 0.25], ["O", "4c", 0, 0.881, 0.25], ["O", "8g", 0.1929, 0.9663, 0.25], ["O", "16h", 0.1317, 0.3104, 0.5445]], "relaxed_in": "r²SCAN", "starting_structure": "a calculated one from the Materials Project"}, "values": {"host_band_gap_eV": 5.27, "stable_charges": [0, -1], "further_charges_may_be_stable": true, "transition_levels": [{"charges": "0/-1", "above_valence_band_eV": 1.45, "below_conduction_band_eV": 3.82, "kind": "hole localised at the defect"}], "formation_energy_with_fermi_level_at_valence_band_top_eV": {"0": 1.74, "-1": 3.19}, "formation_energy_with_fermi_level_in_mid_gap_eV": 0.55, "growth_for_these_energies": {"favours_the_defect": "most", "chemical_potentials_from_elements_at_0_K_eV": {"Li": -3.17, "Zn": -2.29}, "in_equilibrium_with": ["O₂ gas at 1000 K and 1 bar", "solid Ba₂ZnSi₂O₇ from the Materials Project", "solid BaSi₂O₅ from the Materials Project", "solid Li₂ZnSiO₄ from the Materials Project"]}, "unpaired_electrons": {"0": 1, "-1": 0}, "capture_of_a_carrier": {"charge_before": 0, "captures": "electron", "zero_phonon_line_eV": 3.82, "relaxation_energy_eV": 1.3, "mean_phonon_energy_meV": 74, "huang_rhys_factor": 17.6, "classical_barrier_to_nonradiative_capture_eV": 1.22, "emission_peak_if_radiative_eV": 2.52, "emission_width_at_300_K_eV": 0.77}}, "ground_state": {"method": "r²SCAN", "program": "our DFT code", "energy_above_hull_meV_per_atom": 0, "magnetic_order": "none"}, "notes_on_the_results": {"notes": ["Aligned by the mean electrostatic potential, HSE06's valence-band top lies 0.90 eV below r²SCAN's, and its conduction-band bottom 0.37 eV above r²SCAN's, whose gap is 4.00 eV with the supercell's settings. Unless it is said below, a deep level stays put while those edges move, so its depth changes by that edge's shift.", "At the level (0/−1) the hole is localised on a single O (one with 1 Ba, 1 Li and 1 Si neighbours). Its energy is taken from the orbital that it empties, in the distorted cell with that orbital filled, since r²SCAN would spread it out, and moves with the valence-band top from r²SCAN to HSE06. It isn't known whether the defect can turn positive, since no starting structure put a second hole into the first one's distortion.", "At a charge of −1, it has 4 O at 1.93 to 2.04 Å, where Zn had 4 O at 1.94 to 1.98 Å. At a charge of 0 the defect has the localised hole. 81% of its orbital is on one O, with 6% on another O nearby. The first O's bond to Si, of 1.58 Å, lengthens by 0.08 Å, its bond to Li, of 1.93 Å, lengthens by 0.16 Å, and its bond to Ba, of 2.60 Å, lengthens by 0.24 Å.", "At a charge of 0 the defect can capture an electron from the conduction-band bottom, which frees 3.82 eV. The atoms then move, by 3.3 amu^½ Å in mass-weighted distance, and give 1.30 eV to phonons, so the emission peaks at 2.52 eV. Of that relaxation, 0.43 eV is the correction for the cell's size, mostly for the ions' polarisation beyond it. The motion and its forces are only those within the cell. By the forces that set off that motion, the phonons' mean energy is 74 meV, and so the Huang–Rhys factor is 18. That makes the band 0.73 eV wide at half its height in the cold, and 0.77 eV at 300 K. The two states' parabolas cross 1.2 eV up, which is the classical barrier to capture without light. Any error in HSE06's gap passes into these energies. Stiff modes rule the phonons' mean energy, so the Huang–Rhys factor is a lower bound. In our tests in GaN, this method's emission peaks were 0.15 to 0.9 eV too low.", "By this method a hole also traps itself in the perfect crystal, by 0.54 eV, so no more than the rest of its depth binds it to the defect.", "With the Fermi level at the valence-band top, the formation energy is 3.14 eV at a charge of +1. By these runs that charge is never stable, and in a larger cell the defect may not keep it.", "O₂ is taken as no richer than at 1000 K and 1 bar, and all else is at 0 K. With the Fermi level less than 2.08 eV below the conduction-band bottom its energy is below zero, so it would form until it had pushed the Fermi level back.", "Only the nearest neighbours are listed, so longer bonds may be left out. HSE06 often makes so wide a gap too narrow, by a few tenths of an eV or, in the widest, by over 2 eV, so levels may lie further from one edge or both than is given, and one just inside the true gap may be missed. The edges' error also passes into the formation energies of charged states, and of those with a shallow or localised carrier.", "The remaining notes are on the crystal's structure and ground state.", "The crystal's relaxation began in space group Cmc2_1 with 24 atoms in the primitive cell, and ended within 0.03 Å of the higher symmetry of space group Cmcm."]}, "run_times": {"this_property": ["Our DFT code, r²SCAN single point (24 atoms, 36 k-points): 12 s on 4 vCPUs (AMD EPYC).", "Our DFT code, HSE06 single point with band energies (24 atoms, 3×3×3 k-mesh, bands at 1 k-point): 62 s on 16 vCPUs (AMD EPYC).", "Our DFT code, r²SCAN single point with band energies (24 atoms, 64 k-points, bands at 4 k-points): 19 s on 4 vCPUs (AMD EPYC).", "Our DFT code, r²SCAN DFPT Γ-point phonons, permittivity and Born charges with their ground state (24 atoms, 36 k-points, further k-points of its own for the field's response): 44 s on 16 vCPUs (AMD EPYC).", "pydefect, finite-size charge corrections, 12 runs: 2 to 5 s each on 4 vCPUs, summing to 40 s.", "Its runs, timed or not, include those on the perfect crystal, and any on an element, but not those behind its hull of competing phases."]}}